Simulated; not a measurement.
{"formula": "PtOF2", "space_group": "Pca2_1", "property": "point defect", "of": {"defect": "S on F's site", "site": ["F", "4a", 0.1644, 0.7339, 0.1675]}, "method": {"name": "r²SCAN+rVV10 supercell at one k-point, searched from several starting structures in PBEsol, relaxed in VASP, given its energies by single points in our DFT code, corrected for its size, and set against HSE06's band edges", "program": "VASP 6.6.1 for the supercells' structures, with our DFT code for their energies, our DFT code for the band edges and the permittivity, and pydefect 0.10.1 for the correction", "known_error": "Twenty-four acceptors' levels were 0.26 eV from measured ones on average, and mostly too deep; formation energies were 0.5 eV off for Schottky and Frenkel pairs, nearly all in halides, and a like calculation of neutral oxygen vacancies was 0.8 eV off. All those tests but the oxygen vacancies' had VASP's energies for the supercells, and not our DFT code's. The cells weren't relaxed again in our DFT code, which would usually change the energies only slightly."}, "notes": ["Only the nearest neighbours are listed, so longer bonds may be left out. In such a compound of Pt, HSE06's gap may be too wide as well as too narrow, and the levels' depths err with it. The edges' error also passes into the formation energies of charged states, and of those with a shallow or localised carrier.", "The remaining notes are on the crystal's structure and ground state.", "With spin–orbit coupling a gap in r²SCAN+rVV10 is usually too narrow, so it needn't be nearer the real one than the gap without."], "caution": "Some of these results are doubtful; see the notes after them.", "structure": {"cell": {"a": 4.895, "b": 7.478, "c": 4.938}, "sites": [["Pt", "4a", 0.007, 0.1625, 0], ["O", "4a", 0.1461, 0.0721, 0.3508], ["F", "4a", 0.1541, 0.3816, 0.1218], ["F", "4a", 0.1644, 0.7339, 0.1675]], "relaxed_in": "r²SCAN+rVV10", "starting_structure": "a calculated one from the Open Quantum Materials Database"}, "values": {"host_band_gap_eV": 2.42, "stable_charges": null, "transition_levels": [{"charges": "+1/0", "above_valence_band_eV": null, "below_conduction_band_eV": null}], "formation_energy_with_fermi_level_at_valence_band_top_eV": {"+1": null, "0": 3.31}, "formation_energy_with_fermi_level_in_mid_gap_eV": 3.31, "growth_for_these_energies": {"chemical_potentials_from_elements_at_0_K_eV": {"S": -2.98, "F": -1.79}, "in_equilibrium_with": ["the phases into which the crystal would decompose, in its place", "solid PtF₄ from the Materials Project", "solid PtO₂ from the Materials Project", "solid SF₆ from the Materials Project", "solid Pt₃O₄ from the Materials Project"]}, "unpaired_electrons": {"+1": 0, "0": 1}}, "ground_state": {"method": "r²SCAN+rVV10", "program": "our DFT code", "energy_above_hull_meV_per_atom": 40, "magnetic_order": "none"}, "notes_on_the_results": {"notes": ["Charges from +1 to −1 were calculated, in a supercell of 64 atoms whose images lie 9.8 Å apart. There, at one mean-value k-point, away from Γ, VASP relaxed ten defect structures with PBEsol, and then, with r²SCAN+rVV10, the best at each charge that the defect held. A relaxation stops, often at its first step in the second functional, once it is predicted to gain under 4 meV more in the first or 8 meV in the second, and that gain is counted. One that runs out of steps may have up to 50 meV left. The size correction (after Kumagai and Oba) uses a static permittivity of 4.4 to 8.6 by axis. Of two sites it is on the one that is lowest in PBEsol at a charge of −1. Its other charges were started only there, and on another site its levels may differ.", "Aligned by the mean electrostatic potential, HSE06's valence-band top lies 1.04 eV below r²SCAN+rVV10's, and its conduction-band bottom 0.42 eV above r²SCAN+rVV10's, whose gap is 0.95 eV with the supercell's settings. These values leave out spin–orbit coupling, which narrows the ground state's gap by 0.18 eV. Unless it is said below, a deep level stays put while those edges move, so its depth changes by that edge's shift.", "The formation energies and levels are from single points in our DFT code with r²SCAN+rVV10, at the same k-point, on the structures that VASP relaxed: the perfect cell's and the defect's at charges of +1, 0 and −1. The elements' energies are our DFT code's too, as the chemical potentials are. The structures, the spins and the orbitals that decide which states count are VASP's. So are r²SCAN's own gap and band edges above.", "At a charge of 0, with one unpaired electron and 61% of the atoms' spin on one S, it has 2 Pt at 2.20 to 2.23 Å, 2 F at 2.32 to 2.49 Å and 1 O at 2.63 Å, where F had 2 Pt at 2.01 Å, 1 O at 2.62 Å and 1 F at 2.65 Å, and lies 0.4 Å off the site. At a charge of +1, it has 2 Pt at 2.18 to 2.20 Å, 2 F at 2.37 to 2.42 Å and 1 O at 2.39 Å, where F had 2 Pt at 2.01 Å, and lies 0.4 Å off the site.", "By these energies the crystal can't form from F₂ and O₂ at 1000 K and 1 bar (−1.09 eV for F and −1.10 eV for O), so, of the growths that its competing phases allow, the one that needs the least of those gases is taken, whether or not it is the best. These energies put the crystal 40 meV per atom above its competing phases of other formulas, so it is taken as level with them, which narrows the chemical potentials' range or fixes them.", "This method gives each carrier all of its band edge's move from r²SCAN to HSE06, or none of it, though a carrier may really take a part. Carriers that several atoms near the defect share are given none, which may leave the calculated state too low at a charge of +1. Carriers in a wide orbital are given all of it, which raises the calculated state by 0.8 eV at a charge of −1, and may be too much. So the energy at a charge of +1 or −1 turns on that, and isn't settled. That leaves the list of stable charges and the level (+1/0) unsettled.", "These numbers aren't settled, and are only for information. The charges that came out stable are +1 and 0. With the Fermi level at the valence-band top, the formation energy came out at 2.19 eV at a charge of +1 and 6.40 eV at −1. Counted from the valence-band top, the runs put the level (+1/0) at 1.11 eV.", "The remaining notes are on the crystal's structure and ground state.", "In our tests on compounds of Rh, Ir, Pd, Pt or Au with oxygen or a halogen, so narrow a gap in r²SCAN+rVV10 was typically 45 to 65% narrower than HSE06's, which may itself be too wide."]}, "run_times": {"this_property": ["Our DFT code, r²SCAN single point, 2 runs (16 atoms): 10 s (75 k-points) and 19 s (216 k-points) on 4 vCPUs (AMD EPYC).", "Our DFT code, r²SCAN single point with band energies (16 atoms, 75 k-points, bands at 95 k-points): 14 s on 16 vCPUs (AMD EPYC).", "Our DFT code, r²SCAN single point with band energies (16 atoms, 75 k-points, bands at 28 k-points): 15 s on 4 vCPUs (AMD EPYC).", "Our DFT code, HSE06 single point with band energies (16 atoms, 96 k-points, bands at 1 k-point): 93 s on 16 vCPUs (AMD EPYC).", "Our DFT code, r²SCAN single point with band energies (16 atoms, 96 k-points, bands at 4 k-points): 16 s on 4 vCPUs (AMD EPYC).", "Our DFT code, r²SCAN DFPT Γ-point phonons, permittivity and Born charges with their ground state (16 atoms, 150 k-points, further k-points of its own for the field's response): 90 s on 16 vCPUs (AMD EPYC).", "pydefect, finite-size charge corrections, 9 runs: 2 to 3 s each on 4 vCPUs, summing to 20 s.", "Our DFT code, r²SCAN+rVV10 single point, 4 runs (64 atoms, 1 k-point): from 17 s (charged cell) to 45 s (spin-polarised) on 4 vCPUs (Intel Xeon), summing to 1.9 min.", "Our DFT code, r²SCAN+rVV10 single point with band energies (16 atoms, 96 k-points, bands at 4 k-points): 34 s on 4 vCPUs (Intel Xeon).", "Its runs, timed or not, include those on the perfect crystal, and any on an element, but not those behind its hull of competing phases."]}}